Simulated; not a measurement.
{"material": "amorphous Ca₂Ta₂O₇ on 4H-SiC", "family": "amorphous insulators on GaN and silicon carbide", "design": {"channel": "4H-SiC", "host": "Ta", "guest": "Ca", "share": 0.5, "nitrogen": 0}, "what": "one cell of amorphous Ca₂Ta₂O₇", "formula": "Ca18Ta18O63", "method": "Quenched from the melt with the learned potential PET-MAD, which also gave the vibrations, and relaxed with its cell in r²SCAN (our DFT code). The gap with vibrations is from one snapshot, so its difference from the gap at rest is noisy. A gap is at Γ. It passes over one filled level for every 20 anions, and up to as many empty ones that are spread over fewer than ten atoms. The optical permittivity is from r²SCAN in VASP.", "check_against_measurements": {"summary": "Barriers for holes were compared with 18 photoemission values from three groups, mostly of simple oxides on GaN. A change of insulator within one group's values was 0.63 eV off, against 1.03 eV for predicting no change, but among the metal oxides alone it was hardly better than predicting no change. Barriers for electrons failed the same check (1.6 eV off, no better than no change), and oxynitrides, the interface's own dipole and the other properties are unchecked.", "properties": {"barrier for holes": {"bar": "missed, with an error in a change of 0.63 eV, where 0.5 was allowed and predicting no change gives 1.03", "least_change_taken_as_resolved": "0.65 eV"}}, "failed": {"barrier for electrons": "an error in a change of 1.63 eV, against a bar of 0.50 and 1.60 for predicting no change"}}, "known_limit": "Against 12 measured cases on GaN and SiC, ten of this method's conduction edges were within about 0.8 eV, as often high as low. MgO's was about 3 eV too low, and that of an oxide of Al and Ti 1.5 eV too high. So a change in the barrier for electrons between insulators was no better than predicting none.", "caveats": ["By our own rule, a cell is partly crystallised if its cations' strongest Bragg peak is over half a perfect crystal's. Glassy ones have 0.15 to 0.4 of it, and some lie between.", "The hybrid's gaps of these glasses can miss those of real films by about 2 eV either way. Silica's is 9.9 eV against a measured 8.9 (Afanas'ev and Stesmans, 2000), and MgO's barriers on GaN are 2.3 eV for holes and 0.1 for electrons, against a measured 1.2 and 2.8 (Supardan and colleagues, 2019)."], "quench_ps": 13.8, "partly_crystallised": false, "density_g_cm3": 5.212, "optical_permittivity_zz": 3.194, "gap_ev": {"r2scan": 4.099, "hse06": 5.15, "dielectric_dependent_pbe0": 6.493, "dielectric_dependent_pbe0_with_vibrations": 6.521}, "cations": {"Ca": {"anions_around": 5.944, "median_bond_angstrom": 2.382}, "Ta": {"anions_around": 5.333, "median_bond_angstrom": 1.948}}, "largest_force_left_ev_angstrom": 0.04, "structure_from_learned_potential": {"lattice_angstrom": [[11.66, 0.0, 0.0], [0.0, 11.66, 0.0], [0.0, 0.0, 11.66]], "sites_fractional": [["O", 0.9348, 0.0394, 0.4065], ["Ca", 0.5761, 0.9676, 0.2072], ["Ca", 0.8396, 0.9205, 0.293], ["Ca", 0.1999, 0.5016, 0.9945], ["O", 0.1866, 0.0754, 0.3209], ["O", 0.2371, 0.5051, 0.7997], ["O", 0.6848, 0.1625, 0.6225], ["Ca", 0.4798, 0.9692, 0.8131], ["Ca", 0.6728, 0.375, 0.2579], ["Ta", 0.098, 0.8598, 0.639], ["O", 0.0479, 0.8859, 0.815], ["O", 0.3365, 0.3003, 0.8024], ["Ca", 0.3822, 0.667, 0.7803], ["Ta", 0.7637, 0.1325, 0.7679], ["O", 0.2202, 0.7745, 0.7228], ["O", 0.4295, 0.1065, 0.1469], ["O", 0.0329, 0.519, 0.3787], ["O", 0.6918, 0.7949, 0.2171], ["Ta", 0.412, 0.4729, 0.265], ["O", 0.5614, 0.563, 0.2084], ["Ta", 0.8221, 0.1663, 0.1349], ["Ca", 0.5293, 0.2344, 0.0249], ["O", 0.1127, 0.2122, 0.8329], ["O", 0.1715, 0.8859, 0.5091], ["O", 0.7686, 0.7662, 0.7364], ["Ta", 0.0388, 0.1311, 0.3206], ["O", 0.6245, 0.3965, 0.6097], ["Ta", 0.3075, 0.4001, 0.6783], ["O", 0.5209, 0.9146, 0.6356], ["Ca", 0.2385, 0.7255, 0.1459], ["O", 0.9971, 0.4682, 0.726], ["O", 0.9163, 0.2029, 0.0133], ["Ta", 0.5463, 0.5347, 0.5685], ["O", 0.4413, 0.5016, 0.6958], ["O", 0.5138, 0.9365, 0.0116], ["O", 0.7081, 0.9751, 0.7812], ["O", 0.628, 0.2731, 0.4112], ["Ca", 0.024, 0.023, 0.9952], ["O", 0.0399, 0.6959, 0.6111], ["O", 0.8573, 0.2454, 0.2774], ["O", 0.923, 0.7604, 0.3714], ["O", 0.9018, 0.2214, 0.7068], ["Ta", 0.255, 0.2079, 0.9162], ["O", 0.476, 0.3528, 0.1843], ["O", 0.7322, 0.6427, 0.0294], ["O", 0.8011, 0.5311, 0.2429], ["Ca", 0.8516, 0.7262, 0.5491], ["O", 0.5471, 0.7761, 0.8144], ["O", 0.2084, 0.5086, 0.5914], ["Ca", 0.9593, 0.3401, 0.8825], ["O", 0.0202, 0.2187, 0.4948], ["O", 0.864, 0.8311, 0.9404], ["Ta", 0.6984, 0.6382, 0.183], ["O", 0.3129, 0.5482, 0.1673], ["O", 0.1862, 0.2892, 0.6288], ["O", 0.0736, 0.658, 0.8566], ["O", 0.3297, 0.891, 0.1656], ["O", 0.9304, 0.8888, 0.6322], ["O", 0.4827, 0.6899, 0.6076], ["Ca", 0.1433, 0.3784, 0.4455], ["O", 0.0393, 0.6441, 0.1701], ["O", 0.105, 0.0414, 0.6557], ["O", 0.9754, 0.0633, 0.1848], ["O", 0.6793, 0.2091, 0.8699], ["O", 0.8943, 0.0492, 0.8379], ["Ta", 0.046, 0.6683, 0.3263], ["Ta", 0.5576, 0.2532, 0.5473], ["Ta", 0.1785, 0.8, 0.8968], ["Ta", 0.6134, 0.7764, 0.6626], ["O", 0.3995, 0.1223, 0.9134], ["Ca", 0.9397, 0.6499, 0.9994], ["Ta", 0.0588, 0.1892, 0.6518], ["O", 0.7509, 0.0222, 0.1322], ["Ca", 0.6696, 0.8196, 0.9645], ["O", 0.278, 0.6843, 0.9547], ["Ca", 0.2815, 0.91, 0.3606], ["O", 0.6957, 0.2628, 0.11], ["Ca", 0.9743, 0.4244, 0.2035], ["O", 0.4113, 0.3259, 0.5656], ["O", 0.0095, 0.4629, 0.0153], ["Ca", 0.2806, 0.2277, 0.2169], ["O", 0.3074, 0.3818, 0.3414], ["O", 0.6889, 0.8482, 0.525], ["O", 0.4788, 0.9042, 0.3738], ["O", 0.0923, 0.282, 0.2732], ["O", 0.6811, 0.6241, 0.585], ["O", 0.2643, 0.3165, 0.0286], ["Ta", 0.3617, 0.9931, 0.0487], ["O", 0.4972, 0.5147, 0.417], ["O", 0.4903, 0.1054, 0.5185], ["O", 0.6828, 0.0295, 0.3777], ["Ta", 0.5741, 0.9661, 0.4797], ["Ta", 0.8708, 0.8906, 0.7924], ["Ca", 0.8089, 0.1705, 0.4578], ["O", 0.1077, 0.8376, 0.0336], ["O", 0.3029, 0.9118, 0.9003], ["O", 0.1901, 0.7349, 0.332], ["O", 0.2127, 0.0872, 0.0291], ["Ta", 0.1035, 0.5777, 0.7127]]}, "structure_after_r2scan": {"lattice_angstrom": [[11.325, 0.207, -0.073], [0.207, 11.84, 0.043], [-0.073, 0.043, 11.853]], "sites_fractional": [["O", 0.9452, 0.0372, 0.4018], ["Ca", 0.5803, 0.9632, 0.2066], ["Ca", 0.8483, 0.9206, 0.291], ["Ca", 0.2053, 0.5035, 0.9936], ["O", 0.198, 0.0794, 0.3225], ["O", 0.2407, 0.5065, 0.8011], ["O", 0.6858, 0.1642, 0.6216], ["Ca", 0.4718, 0.9668, 0.8081], ["Ca", 0.6766, 0.374, 0.2624], ["Ta", 0.0979, 0.8639, 0.6416], ["O", 0.0421, 0.8841, 0.8166], ["O", 0.342, 0.3005, 0.8057], ["Ca", 0.381, 0.6575, 0.7783], ["Ta", 0.76, 0.1369, 0.7701], ["O", 0.226, 0.7841, 0.728], ["O", 0.4368, 0.1055, 0.1412], ["O", 0.0437, 0.5196, 0.3748], ["O", 0.699, 0.7927, 0.219], ["Ta", 0.4093, 0.4747, 0.2647], ["O", 0.553, 0.5736, 0.2074], ["Ta", 0.8259, 0.17, 0.1359], ["Ca", 0.5307, 0.2388, 0.0238], ["O", 0.1127, 0.2151, 0.8328], ["O", 0.1647, 0.8796, 0.5084], ["O", 0.7602, 0.7705, 0.7331], ["Ta", 0.0434, 0.1333, 0.3189], ["O", 0.6295, 0.3921, 0.5969], ["Ta", 0.309, 0.3977, 0.6821], ["O", 0.5113, 0.9127, 0.6298], ["Ca", 0.2448, 0.7295, 0.143], ["O", 0.9858, 0.4735, 0.7366], ["O", 0.9186, 0.2029, 0.0131], ["Ta", 0.5483, 0.5314, 0.5641], ["O", 0.446, 0.4951, 0.6922], ["O", 0.5165, 0.9289, 0.0091], ["O", 0.6993, 0.9841, 0.7794], ["O", 0.6268, 0.2654, 0.406], ["Ca", 0.0267, 0.0271, 0.9925], ["O", 0.0398, 0.699, 0.6228], ["O", 0.8597, 0.2407, 0.2796], ["O", 0.926, 0.7591, 0.3753], ["O", 0.9012, 0.221, 0.712], ["Ta", 0.2578, 0.2105, 0.9177], ["O", 0.4786, 0.3562, 0.1871], ["O", 0.7301, 0.6375, 0.0344], ["O", 0.8008, 0.5279, 0.2474], ["Ca", 0.8512, 0.7285, 0.5502], ["O", 0.5359, 0.7742, 0.8055], ["O", 0.1984, 0.5024, 0.5981], ["Ca", 0.9527, 0.3432, 0.8867], ["O", 0.0188, 0.2152, 0.5003], ["O", 0.854, 0.8261, 0.9342], ["Ta", 0.697, 0.6383, 0.1862], ["O", 0.3031, 0.5467, 0.1659], ["O", 0.1863, 0.287, 0.6346], ["O", 0.077, 0.6592, 0.8594], ["O", 0.3317, 0.8951, 0.165], ["O", 0.9238, 0.8917, 0.6346], ["O", 0.4728, 0.6837, 0.6039], ["Ca", 0.1459, 0.3727, 0.45], ["O", 0.0325, 0.6468, 0.1707], ["O", 0.1101, 0.0392, 0.6611], ["O", 0.9856, 0.0673, 0.1835], ["O", 0.6761, 0.2173, 0.8697], ["O", 0.8909, 0.0477, 0.8408], ["Ta", 0.0504, 0.667, 0.3241], ["Ta", 0.5569, 0.2519, 0.5411], ["Ta", 0.1795, 0.8011, 0.898], ["Ta", 0.6025, 0.7721, 0.6553], ["O", 0.4028, 0.1192, 0.9129], ["Ca", 0.9388, 0.65, 0.9978], ["Ta", 0.0606, 0.1879, 0.6555], ["O", 0.7522, 0.0319, 0.1387], ["Ca", 0.6592, 0.8009, 0.9533], ["O", 0.2864, 0.6858, 0.9547], ["Ca", 0.277, 0.9057, 0.3605], ["O", 0.6998, 0.2732, 0.109], ["Ca", 0.9829, 0.432, 0.202], ["O", 0.4063, 0.3265, 0.5641], ["O", 0.0117, 0.4639, 0.0151], ["Ca", 0.2891, 0.2306, 0.2177], ["O", 0.307, 0.384, 0.3403], ["O", 0.6817, 0.8406, 0.5226], ["O", 0.4766, 0.909, 0.3701], ["O", 0.0941, 0.2831, 0.2775], ["O", 0.6818, 0.6211, 0.5846], ["O", 0.2741, 0.3173, 0.0278], ["Ta", 0.3642, 0.9935, 0.0486], ["O", 0.4989, 0.5132, 0.4138], ["O", 0.4885, 0.1073, 0.5158], ["O", 0.6872, 0.0225, 0.3819], ["Ta", 0.5712, 0.9665, 0.4776], ["Ta", 0.8622, 0.8928, 0.7924], ["Ca", 0.8117, 0.1631, 0.458], ["O", 0.1061, 0.8367, 0.0327], ["O", 0.2964, 0.9177, 0.9055], ["O", 0.196, 0.7335, 0.326], ["O", 0.2133, 0.0946, 0.03], ["Ta", 0.0968, 0.5755, 0.7191]]}, "run_times": ["r²SCAN and HSE06 on the channel's crystal in our DFT code (8 atoms): 8 s on 16 vCPUs (Intel Xeon).", "melt, quench and vibrations of the glass with PET-MAD, 6 runs (99 atoms): 1,443 to 1,589 s each on 4 vCPUs (AMD EPYC).", "r²SCAN relaxation of the glass in our DFT code, 6 runs (99 atoms): 167 to 569 s each on 16 vCPUs (AMD EPYC, Intel Xeon).", "levels of the glass in our DFT code, once with HSE06 and twice with dielectric-dependent PBE0, 6 runs (99 atoms): 236 to 443 s each on 16 vCPUs (AMD EPYC, Intel Xeon).", "melt and quench of the insulator on the channel with PET-MAD, 10 runs (279 atoms): 1,014 to 1,461 s each on 16 vCPUs (AMD EPYC).", "r²SCAN relaxation of the stack in our DFT code, 10 runs (375 atoms): 269 to 430 s each on 16 vCPUs (AMD EPYC, Intel Xeon)."]}